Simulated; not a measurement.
{"formula": "TiGeTe6", "space_group": "C2/m", "property": "refractive index and optical absorption", "method": {"name": "r²SCAN+rVV10 by independent particles, moved to HSE06's gap, without excitons, local fields, phonons or spin–orbit coupling", "program": "dft", "known_error": "In our tests on 54 crystals with direct gaps over 1.2 eV, it missed the refractive index measured below the gap by 3% on average, while Abbe numbers were about a quarter too high, and absorption near the edge was often only half the measured."}, "notes": ["Local fields would lower the index and the absorption most for light polarised perpendicular to its chains. If p, d or f levels of Te form a band edge, spin–orbit coupling mixes them, which can brighten a weak or forbidden transition, though not one that parity forbids, and can shrink the spread between polarisations.", "Coordinates of k are in the reciprocal axes of the conventional cell."], "caution": "Some of these results are doubtful; see the notes after them.", "values": {"refractive_index_at_long_wavelengths": 4.78, "electronic_permittivity": 22.9, "refractive_index_at_589_nm": 3.98, "refractive_index_at_589_nm_by_polarisation": {"along b": 3.33, "at 14° from c": 4.62, "at 28° from a": 4.18}, "birefringence_at_long_wavelengths": 2.108, "birefringence_at_589_nm": 1.293, "abbe_number": null, "onset_of_direct_absorption_at_1_per_μm_eV": 0.81, "onset_above_band_gap_eV": 0.25, "onset_of_direct_absorption_at_10_per_μm_eV": 1.02, "direct_absorption_at_589_nm_per_μm": 55, "efficiency_of_an_ideal_solar_cell_0.5_μm_thick_by_direct_absorption_percent": 14.7}, "structure": {"cell": {"a": 14.289, "b": 3.916, "c": 17.631, "beta": 104.96}, "sites": [["Ti", "4i", 0.2357, 0, 0.2598], ["Ge", "4i", 0.2203, 0, 0.4066], ["Te", "4i", 0.0893, 0, 0.1163], ["Te", "4i", 0.1281, 0, 0.6545], ["Te", "4i", 0.1831, 0, 0.8202], ["Te", "4i", 0.3456, 0, 0.9812], ["Te", "4i", 0.3746, 0, 0.5361], ["Te", "4i", 0.4149, 0, 0.7459]], "relaxed_in": "r²SCAN+rVV10", "starting_structure": "a calculated one from the Materials Project"}, "ground_state": {"method": "r²SCAN+rVV10", "program": "dft", "energy_above_hull_meV_per_atom": 0, "magnetic_order": "none"}, "notes_on_the_results": {"notes": ["Every transition is moved up by 0.25 eV, which makes the least direct gap 0.76 eV, as in HSE06. The band gap in HSE06 is 0.56 eV, and without phonons nothing is absorbed between the two.", "The transition across r²SCAN+rVV10's least direct gap, at the zone-boundary point k = (1, 0, −0.5), is weak: its Kane energy 2|p|²/m is 0.94 eV, as a mean over polarisations. The first transition at that point whose mean Kane energy is 1 eV or more lies 0.48 eV higher.", "Some polarisation reaches 1 per μm at 0.77 eV, and at 1.17 eV all of them do, a spread of 0.40 eV. The first polarisation lies at 6° from c and the last nearly perpendicular to the bc plane, 80° apart.", "Up to 8 eV, the mean ε₂, smoothed, has a peak of 26 at 1.5 eV.", "Light of 589 nm lies above the direct gap, so the index there is the real part of a complex one, which we haven't tested and which can change fast with the wavelength. The mean index doesn't rise from 656 nm to 486, where it is 4.18 and 3.37, so it has no Abbe number.", "Sunlight (AM1.5G) offers 64.3 mA/cm² above the band gap of 0.56 eV, of which a film 500 nm thick on a mirror, with no reflection at its front, absorbs 54.6 by direct transitions. With only the radiative loss of a perfect absorber with that gap, a film's efficiency would be 14.7%.", "Spin–orbit coupling, which is left out, narrows the least direct gap by 0.14 eV, and may move the onsets by as much.", "The onsets share the error of HSE06's gap. In our tests on 27 semiconductors to which it gave under 1 eV, HSE06 missed the measured gap by 0.2 eV on average.", "The remaining notes are on the crystal's structure and ground state.", "In r²SCAN+rVV10, a gap as narrow as this crystal's is often half the real one, or less."]}, "run_times": {"this_property": ["HSE06 single point with band energies (16 atoms, 40 k-points, bands at 9 k-points): 46 s on 32 vCPUs (AMD EPYC).", "HSE06 single point (16 atoms, 40 k-points): 4.5 min on 32 vCPUs (AMD EPYC).", "r²SCAN+rVV10 single point with independent-particle optics, 2 runs (16 atoms, 80 k-points): 31 s (1 k-point for the optics, 36 empty bands) and 11 min (94 empty bands) on 16 vCPUs (AMD EPYC).", "Together these used 5.8 vCPU-hours."]}}